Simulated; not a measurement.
{"material": "amorphous GaTbO₃ on monolayer WSe₂", "family": "amorphous insulators on monolayer channels", "design": {"channel": "WSe2", "host": "Ga", "guest": "Tb", "share": 0.5, "nitrogen": 0}, "what": "one periodic stack of amorphous GaTbO₃ and monolayer WSe₂, with two interfaces", "formula": "Ga26Tb26W12H8O82Se24", "method": "A stack is periodic, with one perfect trigonal prismatic sheet of 12 formula units between the two faces of a film of the insulator. The film was melted and quenched alone by the learned potential PET-MAD, with every mass set to 25 u, and four hydrogens on each face, which extra anions balance (two H₂O in an oxide). Restraints kept it within 21 Å, the anions apart, and each hydrogen on an anion near its face. That potential, with D3's dispersion, laid the sheet on the film and set the stack's height. Then r²SCAN+rVV10 relaxed its atoms for up to about eight steps at Γ, and r²SCAN at one other k-point lined up the sheet and the film's middle by the potentials at their atoms. The insulator's edges are medians over 6 cells of the glass alone, which PET-MAD quenched and r²SCAN relaxed. They are from PBE0 with 1/ε∞ of exact exchange, in one snapshot of PET-MAD's zero-point and 300 K vibrations. The sheet is cut from the 2H crystal, as r²SCAN+rVV10 relaxes that. Its edges are the free sheet's in HSE06, each moved as spin–orbit coupling moves r²SCAN's. The code is our DFT code, but for the crystal, the spin–orbit shifts and the glass's ε∞, which are VASP's.", "check_against_measurements": {"summary": "This method failed its check, against 20 barriers for holes by photoemission on MoS₂ and WS₂ of one or more layers. A change of insulator was 1.31 eV off (root mean square), where 0.5 was allowed and predicting no change gives 1.28. The values were 1.0 eV off, and the worst, one each of TiO₂ and ZnO, 2.5 eV. Three changes of channel on silica were 0.95 eV off, against 0.57. Six conduction edges by internal photoemission were from 0.4 eV too low to 1.4 eV too high. These figures are from before hydrogen was tethered to the anions in the melt. The channel's gap, which the barrier for electrons subtracts, is unchecked, as are the density, the permittivity and the bonds.", "properties": {}}, "known_limit": "Where our DFT code holds a lanthanide's 4f shell in the core, it uses pslibrary's PAW files with an added f projector. That projector was set by agreement with VASP, so a repeat in VASP isn't wholly independent.", "caveats": ["The barriers rest on the dipoles of the film's faces, which the potential and the assumed amount of hydrogen set, and the standard errors leave that out. The potential feels no long-range field, and nothing keeps a film unpolarised. So a stack's barriers are for the film's middle, between faces whose own can differ by 2 eV. An insulator that is grown on a sheet may meet it quite differently, and its screening of the sheet's gap isn't included.", "A stack has a gap if r²SCAN gives it over 0.3 eV at its one k-point. The others are averaged in, and the mean is unsound if they are the majority.", "The learned potential treated Tb as Y. DFT has Tb with its 4f shell in the core, so the edges leave out any 4f levels.", "By our own rule, a cell is partly crystallised if its cations' strongest Bragg peak is over half a perfect crystal's. Glassy ones have 0.15 to 0.4 of it, and some lie between.", "The hybrid's gaps of these glasses can miss those of real films by about 2 eV either way. Silica's is 9.9 eV against a measured 8.9 (Afanas'ev and Stesmans, 2000).", "The quick quench leaves defects in some films, such as molecules of water, or silicon with under four anions."], "this_stack": {"electron_barrier_ev": 1.389, "hole_barrier_ev": 2.042, "r2scan_gap_at_one_k_point_ev": 2.275}, "mean_of_all_stacks": {"electron_barrier_ev": 1.194, "hole_barrier_ev": 2.238, "percent_with_a_gap": 100.0}, "partly_crystallised": false, "strongest_bragg_peak_of_the_cations": 0.218, "closest_pair_across_without_hydrogen": {"atoms": "Se–O", "angstrom": 2.83}, "hydrogens_on_no_anion": 0, "oxygens_with_two_or_more_hydrogens": 1, "quench_ps": 15.0, "structure_from_learned_potential": {"lattice_angstrom": [[11.424, 0.0, 0.0], [-5.712, 9.894, 0.0], [0.0, 0.0, 25.555]], "sites_fractional": [["W", 0.1725, 0.6517, 0.068], ["Se", 0.8409, 0.3171, 0.0053], ["Se", 0.8378, 0.3181, 0.1351], ["W", 0.339, 0.9853, 0.0676], ["Se", 0.005, 0.6505, 0.0029], ["Se", 0.0058, 0.6516, 0.1324], ["W", 0.1708, 0.1516, 0.068], ["Se", 0.8392, 0.8198, 0.0025], ["Se", 0.8384, 0.8177, 0.1326], ["W", 0.3376, 0.485, 0.0673], ["Se", 0.0045, 0.1527, 0.0036], ["Se", 0.0049, 0.1496, 0.1344], ["W", 0.5054, 0.8207, 0.0672], ["Se", 0.1697, 0.4833, 0.0032], ["Se", 0.1739, 0.4865, 0.1339], ["W", 0.5052, 0.3184, 0.0678], ["Se", 0.1718, 0.9853, 0.0027], ["Se", 0.1723, 0.9852, 0.1322], ["W", 0.6728, 0.6527, 0.067], ["Se", 0.3384, 0.3181, 0.0026], ["Se", 0.3377, 0.3188, 0.132], ["W", 0.8384, 0.9854, 0.0685], ["Se", 0.505, 0.6524, 0.0022], ["Se", 0.5055, 0.654, 0.1308], ["W", 0.6724, 0.1514, 0.0693], ["Se", 0.3378, 0.8184, 0.0024], ["Se", 0.3391, 0.8194, 0.1326], ["W", 0.8391, 0.484, 0.0684], ["Se", 0.5072, 0.1524, 0.0032], ["Se", 0.5042, 0.1517, 0.1332], ["W", 0.005, 0.8183, 0.0675], ["Se", 0.6732, 0.4845, 0.0029], ["Se", 0.6723, 0.4861, 0.1323], ["W", 0.0059, 0.3176, 0.0702], ["Se", 0.6732, 0.9873, 0.003], ["Se", 0.6706, 0.9833, 0.1339], ["O", 0.656, 0.5304, 0.3871], ["Ga", 0.2613, 0.2787, 0.4574], ["O", 0.6179, 0.8587, 0.7272], ["O", 0.8469, 0.0071, 0.6336], ["Tb", 0.1176, 0.9858, 0.6363], ["Ga", 0.6922, 0.9638, 0.5963], ["Tb", 0.6686, 0.588, 0.3041], ["O", 0.539, 0.7934, 0.4725], ["O", 0.0724, 0.7892, 0.5856], ["Ga", 0.3532, 0.3415, 0.2602], ["O", 0.7617, 0.4442, 0.6741], ["Tb", 0.5789, 0.4515, 0.6592], ["Tb", 0.4909, 0.3124, 0.388], ["O", 0.2034, 0.6513, 0.5321], ["O", 0.5243, 0.2221, 0.6915], ["O", 0.8427, 0.1175, 0.2783], ["O", 0.7419, 0.0543, 0.8254], ["Ga", 0.67, 0.1763, 0.4015], ["O", 0.0823, 0.37, 0.726], ["Ga", 0.1134, 0.5069, 0.5811], ["Ga", 0.4365, 0.6514, 0.6285], ["O", 0.3956, 0.7754, 0.6518], ["O", 0.215, 0.0632, 0.719], ["O", 0.7356, 0.3177, 0.7878], ["O", 0.5788, 0.7053, 0.3584], ["O", 0.0291, 0.8021, 0.2363], ["Tb", 0.9656, 0.0421, 0.5066], ["O", 0.3089, 0.529, 0.584], ["O", 0.9584, 0.1004, 0.743], ["O", 0.7162, 0.045, 0.5309], ["O", 0.7322, 0.7752, 0.7912], ["O", 0.4934, 0.9422, 0.3029], ["Tb", 0.9583, 0.2213, 0.6604], ["O", 0.9388, 0.5001, 0.5716], ["O", 0.5041, 0.5021, 0.234], ["O", 0.5751, 0.1925, 0.3418], ["Ga", 0.0216, 0.1796, 0.2942], ["O", 0.6052, 0.5059, 0.7507], ["Tb", 0.7875, 0.2852, 0.2931], ["O", 0.0143, 0.6005, 0.7321], ["O", 0.2548, 0.61, 0.4251], ["Tb", 0.8543, 0.3002, 0.5253], ["O", 0.4791, 0.7658, 0.8217], ["O", 0.7608, 0.333, 0.9038], ["O", 0.9333, 0.2017, 0.4629], ["O", 0.1797, 0.325, 0.259], ["Ga", 0.1724, 0.4874, 0.2638], ["Tb", 0.2753, 0.8126, 0.5949], ["O", 0.1888, 0.7655, 0.8284], ["O", 0.5029, 0.7667, 0.2507], ["Tb", 0.0031, 0.6609, 0.513], ["Tb", 0.6143, 0.4164, 0.5167], ["O", 0.9883, 0.4537, 0.8318], ["O", 0.3181, 0.0777, 0.3827], ["Tb", 0.6688, 0.9073, 0.3074], ["Tb", 0.2512, 0.3048, 0.5821], ["Tb", 0.0156, 0.6321, 0.2893], ["O", 0.1479, 0.8268, 0.4445], ["Ga", 0.3811, 0.0906, 0.7344], ["Tb", 0.8307, 0.5028, 0.4041], ["O", 0.7637, 0.7964, 0.2702], ["O", 0.6647, 0.2751, 0.5503], ["Ga", 0.3495, 0.8128, 0.7991], ["Ga", 0.8878, 0.0993, 0.4019], ["O", 0.4215, 0.9678, 0.5332], ["O", 0.807, 0.6045, 0.4752], ["Ga", 0.4857, 0.3613, 0.7995], ["O", 0.2066, 0.662, 0.2453], ["Ga", 0.6888, 0.6994, 0.558], ["O", 0.7936, 0.2091, 0.708], ["O", 0.1301, 0.0893, 0.5596], ["O", 0.8149, 0.8358, 0.5186], ["Ga", 0.14, 0.5508, 0.7136], ["O", 0.1305, 0.5961, 0.6441], ["Ga", 0.1925, 0.7193, 0.4018], ["Ga", 0.652, 0.8864, 0.8037], ["Tb", 0.8818, 0.2361, 0.7857], ["O", 0.4401, 0.4151, 0.3228], ["Tb", 0.509, 0.1486, 0.6047], ["O", 0.2631, 0.8237, 0.3419], ["Ga", 0.4109, 0.5482, 0.36], ["O", 0.4135, 0.2627, 0.4735], ["O", 0.3109, 0.9976, 0.6302], ["O", 0.424, 0.1834, 0.7974], ["O", 0.9388, 0.813, 0.677], ["Ga", 0.5521, 0.9522, 0.4905], ["Tb", 0.6957, 0.7255, 0.4415], ["O", 0.3573, 0.4329, 0.4159], ["Tb", 0.0606, 0.4082, 0.4118], ["O", 0.558, 0.5823, 0.5078], ["Ga", 0.5153, 0.9174, 0.6926], ["O", 0.0511, 0.0343, 0.3032], ["O", 0.1541, 0.2165, 0.6561], ["O", 0.7187, 0.5826, 0.5959], ["O", 0.6596, 0.3145, 0.4397], ["O", 0.7908, 0.4862, 0.2962], ["O", 0.8874, 0.9378, 0.4163], ["Ga", 0.7625, 0.4215, 0.8458], ["Ga", 0.3551, 0.762, 0.2886], ["O", 0.1459, 0.0944, 0.4509], ["O", 0.7143, 0.0406, 0.3818], ["O", 0.4625, 0.554, 0.6773], ["O", 0.0213, 0.3166, 0.5823], ["Tb", 0.3592, 0.5953, 0.4949], ["O", 0.8718, 0.6085, 0.8277], ["O", 0.843, 0.314, 0.3742], ["O", 0.2937, 0.6531, 0.7509], ["Tb", 0.1797, 0.2267, 0.7399], ["Ga", 0.42, 0.0089, 0.3511], ["Tb", 0.8315, 0.8991, 0.7115], ["O", 0.4564, 0.3223, 0.5919], ["Tb", 0.937, 0.6254, 0.6472], ["O", 0.5007, 0.0266, 0.4319], ["Ga", 0.704, 0.3016, 0.7172], ["Ga", 0.036, 0.6325, 0.802], ["O", 0.4163, 0.9478, 0.7421], ["O", 0.9431, 0.7601, 0.3375], ["O", 0.459, 0.9928, 0.8471], ["O", 0.2083, 0.3632, 0.5022], ["Ga", 0.9411, 0.8631, 0.2793], ["O", 0.9933, 0.422, 0.2724], ["O", 0.6005, 0.773, 0.5954], ["O", 0.0396, 0.5802, 0.3699], ["O", 0.3448, 0.3941, 0.7871], ["Tb", 0.082, 0.9532, 0.3822], ["O", 0.6171, 0.4638, 0.8496], ["O", 0.6006, 0.0288, 0.6358], ["O", 0.9554, 0.4668, 0.4672], ["O", 0.2975, 0.5774, 0.3184], ["Tb", 0.454, 0.6071, 0.7596], ["O", 0.0411, 0.2267, 0.3647], ["O", 0.3412, 0.1803, 0.2482], ["Tb", 0.3217, 0.0349, 0.4719], ["Ga", 0.7244, 0.6156, 0.8035], ["H", 0.0906, 0.8647, 0.2106], ["H", 0.5235, 0.5127, 0.197], ["H", 0.4071, 0.1874, 0.2228], ["H", 0.4932, 0.6814, 0.2399], ["H", 0.5565, 0.0275, 0.8445], ["H", 0.6693, 0.2804, 0.9162], ["H", 0.0374, 0.4693, 0.8641], ["H", 0.4462, 0.067, 0.8333]]}, "structure_after_r2scan": {"lattice_angstrom": [[11.424, 0.0, 0.0], [-5.712, 9.894, 0.0], [0.0, 0.0, 25.555]], "sites_fractional": [["W", 0.2044, 0.6436, 0.0623], ["Se", 0.8744, 0.3098, 0.9981], ["Se", 0.8706, 0.3095, 0.1287], ["W", 0.3704, 0.9754, 0.0618], ["Se", 0.0367, 0.6416, 0.9965], ["Se", 0.0373, 0.6428, 0.1275], ["W", 0.203, 0.1419, 0.062], ["Se", 0.8708, 0.8101, 0.9962], ["Se", 0.8696, 0.8093, 0.1268], ["W", 0.3709, 0.4769, 0.0618], ["Se", 0.0373, 0.144, 0.9971], ["Se", 0.0366, 0.1405, 0.1283], ["W", 0.5371, 0.8116, 0.0612], ["Se", 0.203, 0.4756, 0.9973], ["Se", 0.2061, 0.4782, 0.1282], ["W", 0.538, 0.3103, 0.0618], ["Se", 0.2037, 0.9758, 0.9964], ["Se", 0.2039, 0.9754, 0.127], ["W", 0.7043, 0.6432, 0.0614], ["Se", 0.3704, 0.3094, 0.9965], ["Se", 0.3697, 0.3088, 0.1265], ["W", 0.87, 0.9763, 0.0619], ["Se", 0.5371, 0.6436, 0.996], ["Se", 0.5387, 0.6467, 0.1258], ["W", 0.7053, 0.1434, 0.0625], ["Se", 0.3695, 0.8095, 0.9959], ["Se", 0.3711, 0.8102, 0.1276], ["W", 0.8707, 0.4757, 0.0624], ["Se", 0.5379, 0.1427, 0.9972], ["Se", 0.5374, 0.1431, 0.1274], ["W", 0.0366, 0.8088, 0.0617], ["Se", 0.7051, 0.4765, 0.9965], ["Se", 0.7041, 0.4771, 0.1275], ["W", 0.0385, 0.3094, 0.0638], ["Se", 0.7046, 0.9779, 0.9961], ["Se", 0.7034, 0.9758, 0.1277], ["O", 0.6488, 0.5395, 0.3877], ["Ga", 0.2531, 0.2817, 0.4593], ["O", 0.6106, 0.8635, 0.7316], ["O", 0.8417, 0.0082, 0.6405], ["Tb", 0.1028, 0.986, 0.6379], ["Ga", 0.6893, 0.966, 0.6022], ["Tb", 0.661, 0.5908, 0.3041], ["O", 0.5365, 0.8014, 0.4766], ["O", 0.0642, 0.793, 0.5881], ["Ga", 0.3483, 0.3412, 0.263], ["O", 0.7508, 0.4394, 0.6743], ["Tb", 0.5702, 0.4541, 0.6605], ["Tb", 0.4835, 0.3195, 0.3896], ["O", 0.1968, 0.6554, 0.5338], ["O", 0.5125, 0.2238, 0.6942], ["O", 0.8376, 0.1172, 0.2767], ["O", 0.7315, 0.058, 0.8298], ["Ga", 0.6594, 0.1799, 0.4033], ["O", 0.0738, 0.3723, 0.7293], ["Ga", 0.1076, 0.5119, 0.5833], ["Ga", 0.4299, 0.6553, 0.6311], ["O", 0.3892, 0.7784, 0.6558], ["O", 0.1979, 0.0585, 0.721], ["O", 0.7232, 0.3205, 0.791], ["O", 0.5692, 0.7126, 0.3588], ["O", 0.0182, 0.7998, 0.2353], ["Tb", 0.9533, 0.0471, 0.507], ["O", 0.3028, 0.5344, 0.5859], ["O", 0.9523, 0.1058, 0.7485], ["O", 0.7213, 0.0495, 0.5371], ["O", 0.7147, 0.7721, 0.7965], ["O", 0.4815, 0.9485, 0.2938], ["Tb", 0.9511, 0.2264, 0.6639], ["O", 0.9329, 0.5045, 0.5728], ["O", 0.4941, 0.4961, 0.2326], ["O", 0.5653, 0.1939, 0.3427], ["Ga", 0.0149, 0.1797, 0.2939], ["O", 0.598, 0.5066, 0.7534], ["Tb", 0.7773, 0.2809, 0.2955], ["O", 0.0024, 0.6, 0.7348], ["O", 0.2557, 0.6191, 0.4241], ["Tb", 0.8506, 0.3054, 0.5268], ["O", 0.4674, 0.7725, 0.8255], ["O", 0.7483, 0.3226, 0.9047], ["O", 0.9175, 0.2033, 0.4617], ["O", 0.1747, 0.3239, 0.259], ["Ga", 0.1643, 0.4848, 0.2649], ["Tb", 0.2683, 0.8165, 0.5985], ["O", 0.1768, 0.7714, 0.83], ["O", 0.4933, 0.7618, 0.2486], ["Tb", 0.997, 0.6673, 0.5142], ["Tb", 0.6092, 0.4201, 0.517], ["O", 0.9861, 0.4586, 0.8339], ["O", 0.3133, 0.0777, 0.3818], ["Tb", 0.6585, 0.9091, 0.3054], ["Tb", 0.242, 0.3078, 0.5842], ["Tb", 0.0082, 0.6309, 0.2889], ["O", 0.1452, 0.8305, 0.4434], ["Ga", 0.3663, 0.0901, 0.735], ["Tb", 0.8262, 0.5118, 0.4037], ["O", 0.7575, 0.7996, 0.2703], ["O", 0.6568, 0.2741, 0.5498], ["Ga", 0.3378, 0.8162, 0.8014], ["Ga", 0.8756, 0.1023, 0.4004], ["O", 0.4167, 0.9701, 0.5387], ["O", 0.7995, 0.6096, 0.4759], ["Ga", 0.4752, 0.3631, 0.8017], ["O", 0.1965, 0.6561, 0.2419], ["Ga", 0.6822, 0.7025, 0.5596], ["O", 0.7831, 0.2096, 0.7125], ["O", 0.1144, 0.094, 0.5621], ["O", 0.81, 0.8377, 0.5201], ["Ga", 0.1311, 0.553, 0.7167], ["O", 0.1228, 0.5981, 0.6469], ["Ga", 0.1913, 0.7261, 0.3993], ["Ga", 0.6411, 0.8903, 0.8082], ["Tb", 0.8741, 0.241, 0.7899], ["O", 0.4334, 0.4241, 0.3242], ["Tb", 0.5023, 0.1518, 0.607], ["O", 0.2548, 0.8266, 0.3372], ["Ga", 0.4014, 0.5552, 0.3619], ["O", 0.4051, 0.2648, 0.4746], ["O", 0.301, 0.0029, 0.6328], ["O", 0.4048, 0.1837, 0.7983], ["O", 0.926, 0.8108, 0.6801], ["Ga", 0.5547, 0.9609, 0.4977], ["Tb", 0.6882, 0.7295, 0.4423], ["O", 0.3506, 0.4364, 0.4174], ["Tb", 0.0545, 0.4123, 0.4125], ["O", 0.5504, 0.586, 0.5098], ["Ga", 0.5088, 0.9215, 0.6963], ["O", 0.0462, 0.0352, 0.3034], ["O", 0.148, 0.2226, 0.6595], ["O", 0.7121, 0.5845, 0.5973], ["O", 0.6526, 0.3266, 0.4386], ["O", 0.7837, 0.4867, 0.2982], ["O", 0.8774, 0.9423, 0.4167], ["Ga", 0.7477, 0.4204, 0.8498], ["Ga", 0.3459, 0.7625, 0.2839], ["O", 0.1391, 0.0975, 0.4522], ["O", 0.7053, 0.0477, 0.3767], ["O", 0.4549, 0.5583, 0.6805], ["O", 0.016, 0.3212, 0.585], ["Tb", 0.3529, 0.6008, 0.4966], ["O", 0.8604, 0.6068, 0.8317], ["O", 0.8347, 0.318, 0.3764], ["O", 0.2834, 0.6557, 0.7546], ["Tb", 0.1737, 0.2293, 0.744], ["Ga", 0.404, 0.0209, 0.3369], ["Tb", 0.8259, 0.9024, 0.7181], ["O", 0.4488, 0.3245, 0.5931], ["Tb", 0.9272, 0.626, 0.6495], ["O", 0.5148, 0.0463, 0.4432], ["Ga", 0.6926, 0.3022, 0.7204], ["Ga", 0.025, 0.6332, 0.8048], ["O", 0.4053, 0.9503, 0.7444], ["O", 0.9353, 0.7604, 0.3381], ["O", 0.4476, 0.002, 0.8498], ["O", 0.1959, 0.3659, 0.5027], ["Ga", 0.9344, 0.8637, 0.2799], ["O", 0.9858, 0.4191, 0.2748], ["O", 0.595, 0.7762, 0.5982], ["O", 0.037, 0.5835, 0.3699], ["O", 0.338, 0.4011, 0.7906], ["Tb", 0.0746, 0.9566, 0.3836], ["O", 0.6044, 0.4633, 0.8531], ["O", 0.5948, 0.0319, 0.6394], ["O", 0.95, 0.4731, 0.4682], ["O", 0.2892, 0.581, 0.3181], ["Tb", 0.4484, 0.6137, 0.7632], ["O", 0.032, 0.2281, 0.3643], ["O", 0.355, 0.1853, 0.26], ["Tb", 0.3233, 0.0367, 0.472], ["Ga", 0.7134, 0.6148, 0.8072], ["H", 0.0827, 0.8618, 0.2102], ["H", 0.5117, 0.4983, 0.1957], ["H", 0.3623, 0.1571, 0.2251], ["H", 0.4835, 0.676, 0.238], ["H", 0.5446, 0.0364, 0.8455], ["H", 0.6621, 0.2395, 0.9066], ["H", 0.039, 0.4741, 0.8652], ["H", 0.4329, 0.0743, 0.8349]]}, "definitions": "The barrier for holes is the channel's valence edge less the insulator's, and that for electrons is the insulator's conduction edge less the channel's. By our own rule, the glass's valence edge passes over one filled level for every 20 anions, which in oxides usually puts it 0.2 to 0.7 eV under the highest, and with nitrogen can put it further. Its conduction edge passes over up to as many empty levels that are spread over fewer than ten atoms.", "run_times": ["r²SCAN and HSE06 on the channel in our DFT code, 2 runs (3 to 12 atoms): 24 to 45 s each on 16 vCPUs (AMD EPYC, Intel Xeon).", "melt, quench and vibrations of the glass with PET-MAD, 6 runs (110 atoms): 2,431 to 2,535 s each on 4 vCPUs (AMD EPYC).", "r²SCAN relaxation of the glass in our DFT code, 6 runs (110 atoms): 120 to 667 s each on 16 vCPUs (AMD EPYC).", "levels of the glass in our DFT code, once with HSE06 and twice with dielectric-dependent PBE0, 6 runs (110 atoms): 600 to 714 s each on 16 vCPUs (AMD EPYC, Intel Xeon).", "melt and quench of the film with PET-MAD, 16 runs (142 atoms): 2,154 to 3,027 s each on 4 vCPUs (AMD EPYC).", "relaxation of the sheet on the film with PET-MAD and D3, 16 runs (178 atoms): 396 to 761 s each on 4 vCPUs (AMD EPYC).", "r²SCAN+rVV10 relaxation of the stack in our DFT code, 15 runs (178 atoms): 100 to 294 s each on 16 vCPUs (AMD EPYC, Intel Xeon).", "r²SCAN+rVV10 relaxation of the stack in our DFT code, with no result as it stopped with an error, 2 runs: 269 to 291 s each on 16 vCPUs (AMD EPYC)."]}